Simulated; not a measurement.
{"material": "amorphous SiO₂/largely crystalline HfO₂ with an oxide layer of 75% Sc and 25% Ge", "family": "dipole layers between amorphous silica and largely crystalline hafnia", "design": {"dopant": "Ge", "codopant": "Sc", "share": 75}, "added_cations_1e14_per_cm2": {"Ge": 1.81, "Sc": 5.44}, "method": "Learned potentials made this structure. NEP89 quenched the two films, and PET-MAD relaxed them, and then, with every mass set to 25 u, melted the middle of the stack at 5000 K, held it at 3200 K for 4.5 ps, cooled it to 1400 K in 9 ps and then to 100 K, and relaxed it. r²SCAN at 500 eV (PAW, Γ point, dipole correction) then relaxed it for up to 12 steps, towards 0.12 eV/Å. Atoms tagged 0 stayed where the potentials put them, and those tagged 2 moved as one body. The undoped stacks' and crystalline oxides' values were calculated beforehand in the DFT code, with the same PAW files. A threshold shift is the vacuum step of a blank, which is the same stack with a layer of HfO₂, less this stack's.", "check_against_measurements": "This method missed its check: for six elements, differences between mean shifts were 0.32 V off, where 0.25 was allowed and predicting no change gives 0.44. That supports a large change's direction, and not its size. The other quantities are unchecked. No measured shift was compared for Ge. Measured with Sc alone, in other stacks: −0.05 V for a whole film of its oxide, with fixed charge taken out (Adachi et al., ECS Transactions 11(4), 157, 2007).", "limits": "There is no silicon channel, gate metal or fixed charge, and the layer was put at the interface by hand. The potentials have no explicit long-range electrostatics. PET-MAD's energies favour large dipoles more than r²SCAN's do, so it probably exaggerates differences between layers. The slab's free faces can set its gap. The melt's height is fixed by an assumed volume for each oxide, which the added thickness mostly repeats.", "note": "This is one small glass. Its step scatters from glass to glass by 0.6 to 1.2 V, depending on the layer, so only the mean of many is a prediction. A state's shares are as the DFT code divides it among the atoms, and another division would give other shares.", "zero_of_the_shifts": "The blank only adds HfO₂ to HfO₂, which should shift nothing, yet its vacuum step lies 0.26 ± 0.05 V from that of the stack with no layer, for an unknown cause. So the zero of these shifts is unsure by about that much, and those from the blank were mostly more negative than the measured ones. This layer's mean shift is negative from the blank and positive from the stack with no layer, so the calculation doesn't show which way it moves a threshold.", "threshold_shift_of_all_cells_V": {"mean": -0.05, "standard_error": 0.074, "cells": 128, "mean_from_the_stack_with_no_layer": 0.215}, "r2SCAN": {"vacuum_step_hafnia_less_silica_eV": -1.798, "slab_gap_eV": 4.098, "highest_filled_state_shares": {"O": 0.95, "Si": 0.0, "Hf": 0.04, "Sc": 0.0, "Ge": 0.0}, "lowest_empty_state_shares": {"O": 0.46, "Si": 0.0, "Hf": 0.41, "Sc": 0.05, "Ge": 0.08}, "threshold_shift_V": 0.447, "largest_force_left_eV_per_angstrom": 0.116, "dopants": {"Ge": {"effective_coordination_number": 4.42, "oxygen_bond_angstrom": 1.793, "share_of_its_oxygens_on_Si": 0.11, "share_of_its_oxygens_on_Hf": 0.67}, "Sc": {"effective_coordination_number": 5.23, "oxygen_bond_angstrom": 2.086, "share_of_its_oxygens_on_Si": 0.33, "share_of_its_oxygens_on_Hf": 0.75}}, "Si_O_Si_bridges": 44, "oxygens_on_one_Si": 9, "O_O_bonds": 0}, "structure_from_the_learned_potentials": {"cell_angstrom": [10.5, 10.5, 29.0], "elements": "O O O O Si O O Si O Si O Si O O O O O Si Si O O Si Si Si O Si O O O Si O O O Si Si O O O Si O Si O O Si O Si O O Si O O O O O Si O O O O O O Si O Si Si O O O Si O O Si O O Hf O O O O O Hf O Hf Hf O O O Hf Hf O Hf Hf O O Hf Hf O O O O O O O O O Hf O O Hf Hf O O O O O O O Hf O O O Hf Hf Hf O Hf Hf O O O Hf O O O Hf O O O Hf O Hf O Hf O O O Sc Sc O Sc Sc Ge O Sc Sc O O Ge O O O O O O O", "tags": "111010101100111010101010011111110101000001110000000000011001110011110001112212122212112122222111111122121221212212112121112111222212211221112122111111111111111111111", "positions_angstrom": [[3.27, 5.373, 11.991], [8.084, 8.282, 9.973], [9.772, 0.341, 14.257], [5.884, 2.443, 5.709], [2.089, 1.571, 11.517], [0.564, 1.267, 5.624], [5.611, 1.989, 12.344], [8.22, 1.629, 8.509], [8.844, 5.906, 9.345], [4.15, 5.288, 10.648], [4.979, 0.571, 7.474], [3.121, 4.092, 7.892], [5.33, 9.815, 12.56], [9.853, 7.036, 11.501], [2.109, 8.211, 13.432], [8.508, 2.124, 5.469], [9.212, 9.809, 11.783], [9.2, 8.319, 6.086], [1.374, 7.927, 9.196], [8.0, 7.351, 5.48], [5.556, 0.723, 10.15], [5.835, 0.018, 8.727], [9.464, 8.525, 10.841], [1.862, 1.843, 8.986], [3.276, 1.653, 5.84], [4.338, 7.822, 9.26], [8.501, 2.19, 9.98], [3.347, 4.903, 9.282], [10.048, 4.306, 10.955], [10.096, 5.83, 10.368], [7.672, 3.777, 11.936], [0.929, 6.369, 9.571], [7.012, 6.582, 7.757], [8.961, 3.09, 11.242], [3.934, 6.487, 6.379], [2.856, 8.303, 9.765], [9.583, 1.3, 7.706], [5.411, 6.386, 5.684], [4.66, 1.943, 6.659], [0.157, 7.94, 5.437], [6.974, 6.236, 6.156], [0.202, 3.028, 15.818], [3.05, 2.064, 10.131], [6.099, 3.544, 12.185], [1.915, 0.639, 7.895], [9.534, 1.0, 6.102], [1.792, 3.168, 8.024], [2.84, 7.321, 5.52], [8.152, 7.243, 8.717], [7.395, 0.229, 8.321], [2.162, 9.77, 5.634], [4.149, 7.168, 7.82], [7.429, 4.682, 5.838], [3.195, 5.057, 6.604], [1.643, 8.293, 6.017], [9.241, 6.108, 17.568], [4.87, 6.738, 10.328], [9.048, 9.944, 5.835], [7.467, 2.858, 7.751], [0.257, 8.87, 9.914], [5.339, 4.206, 10.921], [5.323, 8.088, 16.221], [4.41, 3.12, 7.748], [1.981, 0.748, 6.249], [5.019, 0.627, 11.674], [0.833, 1.578, 10.27], [5.439, 8.977, 9.008], [3.358, 0.453, 11.911], [7.337, 3.072, 6.143], [9.196, 7.953, 7.689], [1.437, 8.235, 7.614], [9.896, 0.489, 12.634], [8.018, 8.42, 16.228], [9.019, 8.02, 13.816], [2.212, 0.561, 23.135], [0.46, 6.96, 23.559], [5.804, 4.005, 17.753], [2.216, 9.808, 21.551], [5.796, 8.957, 17.569], [5.713, 9.815, 21.547], [9.212, 0.562, 23.133], [5.713, 7.288, 21.748], [9.112, 10.293, 19.495], [5.712, 0.565, 23.132], [0.056, 5.671, 14.939], [8.9, 1.002, 17.539], [5.712, 2.038, 21.742], [5.626, 10.056, 19.402], [7.464, 8.402, 22.031], [7.463, 4.519, 23.504], [5.712, 5.814, 23.136], [0.464, 3.147, 22.033], [3.964, 4.519, 23.508], [7.359, 8.762, 19.836], [0.371, 7.574, 18.087], [3.586, 9.43, 13.603], [2.167, 8.407, 17.973], [4.079, 3.324, 19.864], [5.708, 6.584, 16.793], [9.284, 3.538, 17.899], [0.463, 4.517, 23.504], [9.213, 7.283, 21.738], [0.467, 0.65, 19.261], [7.466, 6.962, 23.558], [7.364, 6.01, 19.383], [7.464, 3.152, 22.03], [2.213, 7.28, 21.745], [7.667, 5.735, 15.076], [3.962, 8.4, 22.035], [7.275, 2.4, 18.031], [7.463, 9.77, 23.506], [0.461, 9.767, 23.502], [9.311, 8.876, 18.12], [2.213, 2.03, 21.743], [3.903, 0.729, 20.016], [0.701, 5.852, 19.136], [3.961, 6.96, 23.563], [0.327, 2.086, 17.754], [9.214, 2.033, 21.744], [0.464, 8.417, 16.036], [7.355, 0.794, 19.511], [9.222, 4.851, 19.41], [3.962, 3.151, 22.033], [9.294, 4.596, 15.991], [0.728, 0.589, 16.408], [2.339, 9.772, 19.492], [2.212, 5.811, 23.137], [5.712, 4.566, 21.549], [3.962, 1.71, 23.559], [3.964, 9.769, 23.508], [5.858, 4.701, 15.767], [7.462, 1.712, 23.557], [9.21, 9.811, 21.548], [2.945, 0.399, 17.83], [5.586, 4.978, 19.462], [9.214, 4.56, 21.547], [0.463, 1.709, 23.562], [0.383, 3.445, 19.894], [2.256, 4.562, 19.471], [3.927, 4.503, 15.418], [9.212, 5.813, 23.13], [1.018, 0.576, 12.528], [0.464, 8.397, 22.03], [2.215, 4.559, 21.552], [5.412, 1.42, 18.047], [2.227, 2.673, 12.819], [0.391, 7.412, 14.17], [1.094, 1.56, 14.537], [0.53, 8.582, 19.929], [9.473, 9.912, 16.099], [2.249, 9.686, 16.374], [7.715, 7.487, 14.777], [3.803, 5.793, 19.266], [3.462, 4.189, 13.535], [7.521, 7.623, 18.105], [2.329, 2.926, 18.12], [2.742, 0.345, 14.703], [3.768, 1.874, 18.649], [3.904, 8.649, 15.647], [7.489, 3.359, 16.064], [6.028, 8.046, 14.692], [4.052, 8.727, 19.938], [5.595, 4.216, 13.581], [7.502, 3.468, 19.793], [9.426, 2.015, 12.357]]}, "structure_after_r2SCAN": {"cell_angstrom": [10.5, 10.5, 29.0], "elements": "O O O O Si O O Si O Si O Si O O O O O Si Si O O Si Si Si O Si O O O Si O O O Si Si O O O Si O Si O O Si O Si O O Si O O O O O Si O O O O O O Si O Si Si O O O Si O O Si O O Hf O O O O O Hf O Hf Hf O O O Hf Hf O Hf Hf O O Hf Hf O O O O O O O O O Hf O O Hf Hf O O O O O O O Hf O O O Hf Hf Hf O Hf Hf O O O Hf O O O Hf O O O Hf O Hf O Hf O O O Sc Sc O Sc Sc Ge O Sc Sc O O Ge O O O O O O O", "tags": "111010101100111010101010011111110101000001110000000000011001110011110001112212122212112122222111111122121221212212112121112111222212211221112122111111111111111111111", "positions_angstrom": [[3.283, 5.368, 11.933], [8.072, 8.257, 9.981], [9.751, 0.338, 14.1], [5.884, 2.443, 5.709], [2.102, 1.534, 11.453], [0.564, 1.267, 5.624], [5.601, 1.996, 12.308], [8.22, 1.629, 8.509], [8.869, 5.91, 9.326], [4.167, 5.288, 10.596], [4.979, 0.571, 7.474], [3.121, 4.092, 7.892], [5.384, 9.802, 12.439], [9.921, 7.048, 11.452], [2.098, 8.157, 13.164], [8.508, 2.124, 5.469], [9.178, 9.891, 11.628], [9.2, 8.319, 6.086], [1.396, 7.933, 9.187], [8.0, 7.351, 5.48], [5.57, 0.792, 10.104], [5.835, 0.018, 8.727], [9.467, 8.539, 10.8], [1.862, 1.843, 8.986], [3.276, 1.653, 5.84], [4.348, 7.822, 9.254], [8.521, 2.192, 9.97], [3.33, 4.924, 9.261], [10.09, 4.325, 10.917], [10.139, 5.838, 10.316], [7.683, 3.793, 11.859], [0.966, 6.368, 9.522], [7.012, 6.582, 7.757], [8.996, 3.124, 11.194], [3.934, 6.487, 6.379], [2.873, 8.302, 9.775], [9.583, 1.3, 7.706], [5.411, 6.386, 5.684], [4.66, 1.943, 6.659], [0.157, 7.94, 5.437], [6.974, 6.236, 6.156], [0.243, 2.995, 15.599], [3.055, 2.073, 10.104], [6.108, 3.532, 12.071], [1.915, 0.639, 7.895], [9.534, 1.0, 6.102], [1.792, 3.168, 8.024], [2.84, 7.321, 5.52], [8.152, 7.243, 8.717], [7.395, 0.229, 8.321], [2.162, 9.77, 5.634], [4.149, 7.168, 7.82], [7.429, 4.682, 5.838], [3.195, 5.057, 6.604], [1.643, 8.293, 6.017], [9.248, 6.072, 17.248], [4.902, 6.731, 10.305], [9.048, 9.944, 5.835], [7.467, 2.858, 7.751], [0.27, 8.874, 9.888], [5.337, 4.174, 10.812], [5.321, 8.024, 15.954], [4.41, 3.12, 7.748], [1.981, 0.748, 6.249], [5.037, 0.633, 11.613], [0.824, 1.586, 10.236], [5.439, 8.987, 9.029], [3.379, 0.421, 11.809], [7.337, 3.072, 6.143], [9.196, 7.953, 7.689], [1.437, 8.235, 7.614], [9.899, 0.52, 12.499], [7.979, 8.394, 15.923], [8.988, 8.045, 13.544], [2.231, 0.507, 22.798], [0.479, 6.905, 23.222], [5.85, 3.948, 17.474], [2.235, 9.753, 21.214], [5.8, 8.934, 17.26], [5.732, 9.761, 21.21], [9.23, 0.508, 22.796], [5.732, 7.234, 21.411], [9.113, 10.237, 19.178], [5.731, 0.51, 22.795], [0.032, 5.607, 14.592], [8.927, 0.96, 17.285], [5.731, 1.984, 21.405], [5.624, 10.02, 19.08], [7.483, 8.347, 21.694], [7.482, 4.465, 23.167], [5.731, 5.76, 22.799], [0.483, 3.093, 21.696], [3.983, 4.464, 23.171], [7.376, 8.721, 19.511], [0.379, 7.512, 17.762], [3.599, 9.336, 13.385], [2.171, 8.324, 17.672], [4.104, 3.275, 19.536], [5.74, 6.547, 16.573], [9.256, 3.504, 17.602], [0.482, 4.463, 23.168], [9.232, 7.229, 21.402], [0.488, 0.578, 18.981], [7.485, 6.907, 23.221], [7.395, 5.966, 19.074], [7.482, 3.097, 21.694], [2.232, 7.226, 21.408], [7.68, 5.712, 14.805], [3.98, 8.345, 21.698], [7.287, 2.351, 17.734], [7.482, 9.715, 23.169], [0.48, 9.713, 23.165], [9.325, 8.821, 17.807], [2.232, 1.976, 21.407], [3.908, 0.687, 19.722], [0.722, 5.774, 18.792], [3.98, 6.906, 23.226], [0.316, 2.062, 17.527], [9.233, 1.979, 21.407], [0.451, 8.348, 15.731], [7.353, 0.751, 19.206], [9.225, 4.818, 19.089], [3.981, 3.096, 21.696], [9.292, 4.552, 15.691], [0.746, 0.527, 16.202], [2.344, 9.708, 19.167], [2.231, 5.756, 22.8], [5.731, 4.512, 21.212], [3.981, 1.656, 23.222], [3.983, 9.714, 23.171], [5.887, 4.679, 15.528], [7.48, 1.658, 23.22], [9.229, 9.757, 21.211], [3.006, 0.297, 17.526], [5.607, 4.945, 19.153], [9.232, 4.506, 21.21], [0.482, 1.654, 23.226], [0.406, 3.367, 19.541], [2.288, 4.511, 19.132], [3.934, 4.494, 15.284], [9.231, 5.759, 22.794], [1.022, 0.526, 12.405], [0.482, 8.342, 21.693], [2.234, 4.505, 21.215], [5.424, 1.379, 17.729], [2.229, 2.622, 12.75], [0.366, 7.356, 13.834], [1.107, 1.514, 14.379], [0.532, 8.503, 19.604], [9.473, 9.854, 15.856], [2.228, 9.602, 16.086], [7.691, 7.458, 14.474], [3.821, 5.746, 18.952], [3.464, 4.143, 13.431], [7.534, 7.58, 17.787], [2.355, 2.845, 17.804], [2.752, 0.254, 14.477], [3.781, 1.805, 18.33], [3.889, 8.545, 15.395], [7.51, 3.312, 15.754], [5.977, 7.911, 14.407], [4.071, 8.676, 19.61], [5.599, 4.247, 13.434], [7.513, 3.42, 19.494], [9.496, 2.079, 12.317]]}, "run_times": ["melt and quench of 2 cells with the learned potential PET-MAD, 64 runs (165 atoms): 1,991 to 5,880 s each on 4 vCPUs (AMD EPYC, Intel Xeon).", "r²SCAN relaxation, 128 runs (165 atoms): 129 to 1,307 s each on 16 vCPUs (AMD EPYC, Intel Xeon).", "HSE06 single point, 4 runs (165 atoms): 437 to 1,139 s each on 16 vCPUs (AMD EPYC, Intel Xeon)."]}